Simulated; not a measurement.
{"formula": "Zr4VNi4P4", "space_group": "I4/m", "property": "optical response and colour of a metal", "method": {"name": "r²SCAN", "program": "dft", "known_error": "In our tests on 21 metals, its reflectance near 633 nm missed the measured one by 4 percentage points in the median, but by 19 to 28 in copper, TiN and AuAl₂, and in an earlier test by 38 in VN."}, "notes": ["The spectrum is that of independent particles, without local fields or spin–orbit coupling. The free electrons' damping isn't calculated, but taken as 0.1 eV. The transitions between bands are smeared by 0.1 eV, and their lifetimes, which would smooth peaks and dips, are left out.", "A reflectance is a flat surface's at normal incidence, and the colour is that of its mirror reflection in daylight. They and ε are means over polarisations. The film is free-standing and has that mean ε, and the sunlight is AM1.5G. The sphere is far smaller than the wavelength, and a value for a range is a mean over photon energy.", "The lowest plasmon is taken as the first energy at which ε₁ rises through zero with an ε₂ under 2, or under 5 if that zero is sharp. The strongest peak of energy loss can lie far higher. Over 8 eV ε₁ often grazes zero, so the plasmon can be many eV wide, and another zero could have counted. Its energy hasn't been tested against measurement."], "structure": {"cell": {"a": 10.04, "c": 3.655}, "sites": [["Zr", "8h", 0.3029, 0.3732, 0], ["V", "2a", 0, 0, 0], ["Ni", "8h", 0.108, 0.5803, 0], ["P", "8h", 0.0561, 0.2578, 0]], "relaxed_in": "r²SCAN", "starting_structure": "a calculated one, made by putting other elements into a structure from the Materials Project or the Crystallography Open Database and relaxing it with the learned potential PET-OMat"}, "values": {"unscreened_plasma_energy_of_free_electrons_eV": 2.65, "least_unscreened_plasma_energy_over_polarisations_eV": 2.49, "polarisation_of_plasmon_and_onset": "along c", "lowest_plasmon_eV": 19.72, "interband_onset_eV": null, "reflectance_percent": {"450 nm": 45, "550 nm": 43, "633 nm": 47, "650 nm": 49}, "permittivity_at_633_nm": {"ε1": 2.0, "ε2": 15}, "interband_ε2": {"0.5 eV": 53, "0.75 eV": 42, "1 eV": 27, "1.25 eV": 27, "1.5 eV": 22, "2 eV": 14, "3 eV": 16, "5 eV": 11}, "colour_CIELAB": {"L*": 72, "a*": 2, "b*": -1, "C*": 2}, "sunlight_absorbed_by_an_opaque_piece_percent": 48, "daylight_through_a_10_nm_film_percent": 30, "width_of_hyperbolic_range_eV": 0.0, "absorption_of_a_small_sphere_in_water_um2_per_um3": {"400 to 700 nm": 13, "700 to 1350 nm": 5.6}, "mean_interband_ε2_from_800_to_2500_nm": 33}, "ground_state": {"method": "r²SCAN", "program": "dft", "energy_above_hull_meV_per_atom": 69, "magnetic_order": "none"}, "notes_on_the_results": {"notes": ["The free electrons' plasma energy is 2.65 eV (2.5 across c and 2.9 along c). The plasmon is given for light polarised along c, where the crystal conducts best. That polarisation's ε₁ first rises through zero at 0.63 eV, but with an ε₂ of 37 that is too damped to count as a plasmon. The lowest zero that is sharp, or has little loss, is the plasmon at 19.72 eV.", "For light polarised along c, the ε₂ of the transitions between bands is already over 1 at 0.3 eV, the lowest energy that is looked at, so no onset is given. A clear window, in which it stays under 1 just above the plasmon, is looked for only where the plasmon lies under 5 eV.", "The absorption of a small sphere of it in water has no strong, clear peak between 0.5 and 5 eV, but rises to 41 μm² per μm³ by 5 eV. The sphere's plasmon needs ε₁ near −3.5 and a small ε₂.", "From 0.63 eV to 1.03 eV, ε₁ is negative for one polarisation and positive for another, and that is the widest of several such stretches. But to count as hyperbolic it has to be larger in size than ε₂ in both, and no such range is 0.05 eV wide. Within that stretch it comes nearest at 0.93 eV, where ε is −5.1 + 34i across c and 3.9 + 26i along c."]}, "run_times": {"this_property": ["r²SCAN single point with independent-particle optics (13 atoms, 324 k-points, 162-point k-mesh for the optics, 179 bands, k·p interpolation between the k-points): 1.7 min on 4 vCPUs (AMD EPYC)."]}}